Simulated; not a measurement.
{"material": "amorphous Lu₀.₈Si₀.₂O₀.₉₇N₀.₄₂ on GaN", "family": "amorphous insulators on GaN and silicon carbide", "design": {"channel": "GaN", "host": "Lu", "guest": "Si", "share": 0.2, "nitrogen": 0.3}, "what": "one periodic stack of amorphous Lu₀.₈Si₀.₂O₀.₉₇N₀.₄₂ and GaN(0001), with two interfaces", "formula": "Ga120Lu38H18N142O51Si9", "method": "Quenched from the melt with the learned potential PET-MAD, and partly relaxed in r²SCAN with the channel's inner planes held. The barriers use this stack's line-up, HSE06 edges for the channel, and dielectric-dependent PBE0 edges for the vibrating glass. The channel is two mirrored halves, whose backs are capped with hydrogen and face each other across a gap.", "check_against_measurements": {"summary": "Barriers for holes were compared with 18 photoemission values from three groups, mostly of simple oxides on GaN. A change of insulator within one group's values was 0.63 eV off, against 1.03 eV for predicting no change, but among the metal oxides alone it was hardly better than predicting no change. Barriers for electrons failed the same check (1.6 eV off, no better than no change), and oxynitrides, the interface's own dipole and the other properties are unchecked.", "properties": {"barrier for holes": {"bar": "missed, with an error in a change of 0.63 eV, where 0.5 was allowed and predicting no change gives 1.03", "least_change_taken_as_resolved": "0.65 eV"}}, "failed": {"barrier for electrons": "an error in a change of 1.63 eV, against a bar of 0.50 and 1.60 for predicting no change"}}, "known_limit": "Against 12 measured cases on GaN and SiC, ten of this method's conduction edges were within about 0.8 eV, as often high as low. MgO's was about 3 eV too low, and that of an oxide of Al and Ti 1.5 eV too high. So a change in the barrier for electrons between insulators was no better than predicting none.", "caveats": ["By our own rule, a cell is partly crystallised if its cations' strongest Bragg peak is over half a perfect crystal's. Glassy ones have 0.15 to 0.4 of it, and some lie between.", "The hybrid's gaps of these glasses can miss those of real films by about 2 eV either way. Silica's is 9.9 eV against a measured 8.9 (Afanas'ev and Stesmans, 2000), and MgO's barriers on GaN are 2.3 eV for holes and 0.1 for electrons, against a measured 1.2 and 2.8 (Supardan and colleagues, 2019)."], "quench_ps": 14.1, "partly_crystallised": false, "strongest_bragg_peak_of_the_cations": 0.228, "barriers_ev": {"electrons": 1.612, "holes": -0.572}, "r2scan_gap_at_one_k_point_ev": 1.255, "largest_force_left_ev_angstrom": 0.435, "structure_from_learned_potential": {"lattice_angstrom": [[9.567, 5.524, 0.0], [-9.567, 5.524, 0.0], [0.0, 0.0, 47.296]], "sites_fractional": [["Ga", 0.9984, 0.5045, 0.5926], ["Ga", 0.1639, 0.8331, 0.5922], ["Ga", 0.9999, 0.0017, 0.5932], ["Ga", 0.155, 0.3379, 0.5959], ["Ga", 0.3339, 0.668, 0.597], ["Ga", 0.3316, 0.1696, 0.5863], ["Ga", 0.4956, 0.5041, 0.5888], ["Ga", 0.6675, 0.8379, 0.5904], ["Ga", 0.5023, 0.0037, 0.5902], ["Ga", 0.6668, 0.3357, 0.5916], ["Ga", 0.8304, 0.6688, 0.5942], ["Ga", 0.8283, 0.1716, 0.5943], ["N", 0.172, 0.6718, 0.5803], ["N", 0.3314, 0.0018, 0.5795], ["N", 0.165, 0.1728, 0.5811], ["N", 0.3239, 0.4995, 0.5803], ["N", 0.497, 0.8338, 0.5793], ["N", 0.4986, 0.3359, 0.579], ["N", 0.6673, 0.6697, 0.5781], ["N", 0.8361, 0.0071, 0.5804], ["N", 0.6648, 0.1703, 0.5779], ["N", 0.8293, 0.504, 0.5793], ["N", 0.9978, 0.834, 0.5797], ["N", 0.994, 0.3339, 0.5787], ["Ga", 0.168, 0.6667, 0.5388], ["Ga", 0.3329, 0.9985, 0.5372], ["Ga", 0.1645, 0.1682, 0.538], ["Ga", 0.33, 0.5001, 0.5386], ["Ga", 0.4985, 0.8318, 0.5381], ["Ga", 0.5017, 0.3348, 0.5369], ["Ga", 0.6684, 0.6676, 0.5374], ["Ga", 0.8338, 0.0019, 0.5384], ["Ga", 0.6678, 0.1675, 0.5374], ["Ga", 0.8336, 0.5011, 0.5382], ["Ga", 0.9991, 0.8326, 0.5383], ["Ga", 0.999, 0.3332, 0.5383], ["N", 0.0, 0.5, 0.5248], ["N", 0.1667, 0.8333, 0.5248], ["N", 0.0, 0.0, 0.5248], ["N", 0.1667, 0.3333, 0.5248], ["N", 0.3333, 0.6667, 0.5248], ["N", 0.3333, 0.1667, 0.5248], ["N", 0.5, 0.5, 0.5248], ["N", 0.6667, 0.8333, 0.5248], ["N", 0.5, 0.0, 0.5248], ["N", 0.6667, 0.3333, 0.5248], ["N", 0.8333, 0.6667, 0.5248], ["N", 0.8333, 0.1667, 0.5248], ["Ga", 0.0, 0.5, 0.4834], ["Ga", 0.1667, 0.8333, 0.4834], ["Ga", 0.0, 0.0, 0.4834], ["Ga", 0.1667, 0.3333, 0.4834], ["Ga", 0.3333, 0.6667, 0.4834], ["Ga", 0.3333, 0.1667, 0.4834], ["Ga", 0.5, 0.5, 0.4834], ["Ga", 0.6667, 0.8333, 0.4834], ["Ga", 0.5, 0.0, 0.4834], ["Ga", 0.6667, 0.3333, 0.4834], ["Ga", 0.8333, 0.6667, 0.4834], ["Ga", 0.8333, 0.1667, 0.4834], ["N", 0.1667, 0.6667, 0.4699], ["N", 0.3333, 1.0, 0.4699], ["N", 0.1667, 0.1667, 0.4699], ["N", 0.3333, 0.5, 0.4699], ["N", 0.5, 0.8333, 0.4699], ["N", 0.5, 0.3333, 0.4699], ["N", 0.6667, 0.6667, 0.4699], ["N", 0.8333, 1.0, 0.4699], ["N", 0.6667, 0.1667, 0.4699], ["N", 0.8333, 0.5, 0.4699], ["N", 0.0, 0.8333, 0.4699], ["N", 1.0, 0.3333, 0.4699], ["Ga", 0.1667, 0.6667, 0.4285], ["Ga", 0.3333, 1.0, 0.4285], ["Ga", 0.1667, 0.1667, 0.4285], ["Ga", 0.3333, 0.5, 0.4285], ["Ga", 0.5, 0.8333, 0.4285], ["Ga", 0.5, 0.3333, 0.4285], ["Ga", 0.6667, 0.6667, 0.4285], ["Ga", 0.8333, 1.0, 0.4285], ["Ga", 0.6667, 0.1667, 0.4285], ["Ga", 0.8333, 0.5, 0.4285], ["Ga", 0.0, 0.8333, 0.4285], ["Ga", 1.0, 0.3333, 0.4285], ["N", 0.0, 0.5, 0.415], ["N", 0.1667, 0.8333, 0.415], ["N", 0.0, 0.0, 0.415], ["N", 0.1667, 0.3333, 0.415], ["N", 0.3333, 0.6667, 0.415], ["N", 0.3333, 0.1667, 0.415], ["N", 0.5, 0.5, 0.415], ["N", 0.6667, 0.8333, 0.415], ["N", 0.5, 0.0, 0.415], ["N", 0.6667, 0.3333, 0.415], ["N", 0.8333, 0.6667, 0.415], ["N", 0.8333, 0.1667, 0.415], ["Ga", 0.0, 0.5, 0.3736], ["Ga", 0.1667, 0.8333, 0.3736], ["Ga", 0.0, 0.0, 0.3736], ["Ga", 0.1667, 0.3333, 0.3736], ["Ga", 0.3333, 0.6667, 0.3736], ["Ga", 0.3333, 0.1667, 0.3736], ["Ga", 0.5, 0.5, 0.3736], ["Ga", 0.6667, 0.8333, 0.3736], ["Ga", 0.5, 0.0, 0.3736], ["Ga", 0.6667, 0.3333, 0.3736], ["Ga", 0.8333, 0.6667, 0.3736], ["Ga", 0.8333, 0.1667, 0.3736], ["N", 0.1667, 0.6667, 0.36], ["N", 0.3333, 1.0, 0.36], ["N", 0.1667, 0.1667, 0.36], ["N", 0.3333, 0.5, 0.36], ["N", 0.5, 0.8333, 0.36], ["N", 0.5, 0.3333, 0.36], ["N", 0.6667, 0.6667, 0.36], ["N", 0.8333, 1.0, 0.36], ["N", 0.6667, 0.1667, 0.36], ["N", 0.8333, 0.5, 0.36], ["N", 0.0, 0.8333, 0.36], ["N", 1.0, 0.3333, 0.36], ["H", 0.3333, 1.0, 0.3385], ["H", 0.1667, 0.1667, 0.3385], ["H", 0.3333, 0.5, 0.3385], ["H", 0.5, 0.8333, 0.3385], ["H", 0.6667, 0.6667, 0.3385], ["H", 0.6667, 0.1667, 0.3385], ["H", 0.8333, 0.5, 0.3385], ["H", 0.0, 0.8333, 0.3385], ["H", 1.0, 0.3333, 0.3385], ["Ga", 0.9977, 0.4964, 0.0005], ["Ga", 0.1605, 0.8332, 0.0039], ["Ga", 0.0138, 0.9892, 0.999], ["Ga", 0.1472, 0.315, 0.9968], ["Ga", 0.3353, 0.6657, 0.0071], ["Ga", 0.334, 0.1754, 0.9969], ["Ga", 0.4901, 0.5014, 0.9998], ["Ga", 0.6726, 0.837, 0.9967], ["Ga", 0.4723, 0.9808, 0.9977], ["Ga", 0.6585, 0.3278, 0.0065], ["Ga", 0.8193, 0.6559, 0.0008], ["Ga", 0.822, 0.1615, 0.9991], ["N", 0.1648, 0.666, 0.0136], ["N", 0.3241, 0.0023, 0.0142], ["N", 0.1669, 0.164, 0.014], ["N", 0.3174, 0.4894, 0.0137], ["N", 0.5034, 0.8333, 0.0138], ["N", 0.4978, 0.3388, 0.0139], ["N", 0.6588, 0.6669, 0.0135], ["N", 0.8406, 0.0013, 0.0115], ["N", 0.6489, 0.1535, 0.012], ["N", 0.83, 0.4932, 0.014], ["N", 0.9885, 0.8161, 0.0155], ["N", 0.9892, 0.3279, 0.0133], ["Ga", 0.1654, 0.6664, 0.0563], ["Ga", 0.3334, 0.002, 0.0553], ["Ga", 0.1668, 0.1664, 0.0544], ["Ga", 0.3309, 0.4962, 0.0554], ["Ga", 0.5033, 0.8354, 0.0554], ["Ga", 0.4976, 0.3335, 0.0555], ["Ga", 0.6654, 0.6674, 0.0546], ["Ga", 0.8352, 0.0001, 0.0536], ["Ga", 0.6651, 0.1636, 0.055], ["Ga", 0.8342, 0.5007, 0.0558], ["Ga", 0.9981, 0.8323, 0.0562], ["Ga", 0.9995, 0.332, 0.0545], ["N", 0.0, 0.5, 0.0684], ["N", 0.1667, 0.8333, 0.0684], ["N", 0.0, 0.0, 0.0684], ["N", 0.1667, 0.3333, 0.0684], ["N", 0.3333, 0.6667, 0.0684], ["N", 0.3333, 0.1667, 0.0684], ["N", 0.5, 0.5, 0.0684], ["N", 0.6667, 0.8333, 0.0684], ["N", 0.5, 0.0, 0.0684], ["N", 0.6667, 0.3333, 0.0684], ["N", 0.8333, 0.6667, 0.0684], ["N", 0.8333, 0.1667, 0.0684], ["Ga", 0.0, 0.5, 0.1098], ["Ga", 0.1667, 0.8333, 0.1098], ["Ga", 0.0, 0.0, 0.1098], ["Ga", 0.1667, 0.3333, 0.1098], ["Ga", 0.3333, 0.6667, 0.1098], ["Ga", 0.3333, 0.1667, 0.1098], ["Ga", 0.5, 0.5, 0.1098], ["Ga", 0.6667, 0.8333, 0.1098], ["Ga", 0.5, 0.0, 0.1098], ["Ga", 0.6667, 0.3333, 0.1098], ["Ga", 0.8333, 0.6667, 0.1098], ["Ga", 0.8333, 0.1667, 0.1098], ["N", 0.1667, 0.6667, 0.1234], ["N", 0.3333, 1.0, 0.1234], ["N", 0.1667, 0.1667, 0.1234], ["N", 0.3333, 0.5, 0.1234], ["N", 0.5, 0.8333, 0.1234], ["N", 0.5, 0.3333, 0.1234], ["N", 0.6667, 0.6667, 0.1234], ["N", 0.8333, 1.0, 0.1234], ["N", 0.6667, 0.1667, 0.1234], ["N", 0.8333, 0.5, 0.1234], ["N", 0.0, 0.8333, 0.1234], ["N", 1.0, 0.3333, 0.1234], ["Ga", 0.1667, 0.6667, 0.1647], ["Ga", 0.3333, 1.0, 0.1647], ["Ga", 0.1667, 0.1667, 0.1647], ["Ga", 0.3333, 0.5, 0.1647], ["Ga", 0.5, 0.8333, 0.1647], ["Ga", 0.5, 0.3333, 0.1647], ["Ga", 0.6667, 0.6667, 0.1647], ["Ga", 0.8333, 1.0, 0.1647], ["Ga", 0.6667, 0.1667, 0.1647], ["Ga", 0.8333, 0.5, 0.1647], ["Ga", 0.0, 0.8333, 0.1647], ["Ga", 1.0, 0.3333, 0.1647], ["N", 0.0, 0.5, 0.1783], ["N", 0.1667, 0.8333, 0.1783], ["N", 0.0, 0.0, 0.1783], ["N", 0.1667, 0.3333, 0.1783], ["N", 0.3333, 0.6667, 0.1783], ["N", 0.3333, 0.1667, 0.1783], ["N", 0.5, 0.5, 0.1783], ["N", 0.6667, 0.8333, 0.1783], ["N", 0.5, 0.0, 0.1783], ["N", 0.6667, 0.3333, 0.1783], ["N", 0.8333, 0.6667, 0.1783], ["N", 0.8333, 0.1667, 0.1783], ["Ga", 0.0, 0.5, 0.2197], ["Ga", 0.1667, 0.8333, 0.2197], ["Ga", 0.0, 0.0, 0.2197], ["Ga", 0.1667, 0.3333, 0.2197], ["Ga", 0.3333, 0.6667, 0.2197], ["Ga", 0.3333, 0.1667, 0.2197], ["Ga", 0.5, 0.5, 0.2197], ["Ga", 0.6667, 0.8333, 0.2197], ["Ga", 0.5, 0.0, 0.2197], ["Ga", 0.6667, 0.3333, 0.2197], ["Ga", 0.8333, 0.6667, 0.2197], ["Ga", 0.8333, 0.1667, 0.2197], ["N", 0.1667, 0.6667, 0.2332], ["N", 0.3333, 1.0, 0.2332], ["N", 0.1667, 0.1667, 0.2332], ["N", 0.3333, 0.5, 0.2332], ["N", 0.5, 0.8333, 0.2332], ["N", 0.5, 0.3333, 0.2332], ["N", 0.6667, 0.6667, 0.2332], ["N", 0.8333, 1.0, 0.2332], ["N", 0.6667, 0.1667, 0.2332], ["N", 0.8333, 0.5, 0.2332], ["N", 0.0, 0.8333, 0.2332], ["N", 1.0, 0.3333, 0.2332], ["H", 0.3333, 1.0, 0.2548], ["H", 0.1667, 0.1667, 0.2548], ["H", 0.3333, 0.5, 0.2548], ["H", 0.5, 0.8333, 0.2548], ["H", 0.6667, 0.6667, 0.2548], ["H", 0.6667, 0.1667, 0.2548], ["H", 0.8333, 0.5, 0.2548], ["H", 0.0, 0.8333, 0.2548], ["H", 1.0, 0.3333, 0.2548], ["Lu", 0.616, 0.0891, 0.7211], ["Lu", 0.029, 0.3453, 0.8118], ["O", 0.4285, 0.7473, 0.9151], ["N", 0.0229, 0.6436, 0.7909], ["O", 0.8184, 0.557, 0.6861], ["N", 0.3789, 0.8896, 0.9619], ["O", 0.3711, 0.5475, 0.7098], ["N", 0.2091, 0.7178, 0.6848], ["O", 0.0225, 0.5219, 0.9612], ["O", 0.9284, 0.8236, 0.7877], ["N", 0.0689, 0.0269, 0.8584], ["Lu", 0.2411, 0.6686, 0.9408], ["O", 0.3213, 0.1929, 0.8197], ["Lu", 0.7079, 0.3695, 0.7712], ["N", 0.6059, 0.6643, 0.6723], ["N", 0.1078, 0.2744, 0.958], ["Lu", 0.3318, 0.1386, 0.7652], ["O", 0.5235, 0.0312, 0.6292], ["O", 0.5062, 0.8919, 0.6976], ["O", 0.8262, 0.7037, 0.9072], ["O", 0.5166, 0.5198, 0.9055], ["N", 0.3104, 0.6954, 0.8577], ["Lu", 0.4927, 0.1335, 0.8258], ["O", 0.5649, 0.391, 0.698], ["O", 0.3339, 0.9634, 0.8476], ["Lu", 0.0985, 0.2402, 0.7423], ["O", 0.1585, 0.3811, 0.7752], ["Lu", 0.3138, 0.3365, 0.9378], ["Lu", 0.5655, 0.7483, 0.7099], ["O", 0.9075, 0.1381, 0.9093], ["Si", 0.6486, 0.1766, 0.6445], ["Lu", 0.3845, 0.8619, 0.6595], ["Lu", 0.4752, 0.4667, 0.7382], ["O", 0.4693, 0.7518, 0.8056], ["O", 0.7935, 0.8588, 0.7082], ["Lu", 0.3571, 0.8761, 0.8868], ["O", 0.1206, 0.0993, 0.7673], ["O", 0.2491, 0.2987, 0.8901], ["Lu", 0.1887, 0.766, 0.8261], ["Lu", 0.6968, 0.2226, 0.8781], ["N", 0.7694, 0.3394, 0.7231], ["N", 0.0438, 0.9423, 0.9609], ["O", 0.6738, 0.6043, 0.8454], ["O", 0.3376, 0.7435, 0.7571], ["O", 0.5602, 0.0422, 0.9007], ["O", 0.1705, 0.8487, 0.6322], ["Lu", 0.6768, 0.5071, 0.8824], ["O", 0.9375, 0.1259, 0.8117], ["O", 0.7051, 0.4426, 0.8103], ["O", 0.8792, 0.1757, 0.7238], ["O", 0.0097, 0.3562, 0.8564], ["Lu", 0.8594, 0.7757, 0.7407], ["N", 0.4044, 0.0617, 0.7274], ["Lu", 0.8247, 0.8389, 0.6636], ["O", 0.0171, 0.987, 0.6321], ["Lu", 0.3004, 0.1544, 0.8683], ["Lu", 0.0288, 0.8438, 0.8849], ["O", 0.2738, 0.0876, 0.6585], ["N", 0.8082, 0.1989, 0.6339], ["Si", 0.9164, 0.332, 0.7126], ["Lu", 0.3887, 0.185, 0.6956], ["O", 0.6648, 0.8194, 0.6292], ["O", 0.4787, 0.3569, 0.7746], ["O", 0.1676, 0.4873, 0.9111], ["Lu", 0.247, 0.9863, 0.9444], ["O", 0.458, 0.5202, 0.9621], ["Si", 0.9653, 0.3462, 0.6444], ["N", 0.0677, 0.7985, 0.7405], ["O", 0.1019, 0.3272, 0.634], ["N", 0.9953, 0.5021, 0.6311], ["N", 0.5465, 0.29, 0.8612], ["N", 0.7153, 0.5511, 0.7404], ["O", 0.2514, 0.0016, 0.9], ["O", 0.0696, 0.4415, 0.7275], ["O", 0.593, 0.1553, 0.6768], ["O", 0.6334, 0.3111, 0.6314], ["Lu", 0.6465, 0.66, 0.9392], ["O", 0.0269, 0.8581, 0.6748], ["Lu", 0.9681, 0.3305, 0.9355], ["Si", 0.3508, 0.6342, 0.8283], ["O", 0.2019, 0.925, 0.7929], ["Lu", 0.0478, 0.5448, 0.8792], ["Lu", 0.8529, 0.6466, 0.8202], ["O", 0.7696, 0.599, 0.9638], ["Lu", 0.7341, 0.0969, 0.7967], ["N", 0.3791, 0.6819, 0.6377], ["Lu", 0.5063, 0.4199, 0.8218], ["Lu", 0.648, 0.4967, 0.6557], ["Lu", 0.0366, 0.1931, 0.8747], ["Lu", 0.2117, 0.525, 0.6822], ["O", 0.7963, 0.1557, 0.9597], ["N", 0.3641, 0.1964, 0.958], ["N", 0.0096, 0.6924, 0.853], ["Lu", 0.077, 0.0418, 0.8111], ["O", 0.6087, 0.9395, 0.7629], ["Si", 0.1281, 0.9558, 0.6497], ["N", 0.6967, 0.8598, 0.9566], ["Si", 0.5281, 0.6731, 0.6425], ["Si", 0.7277, 0.4618, 0.7129], ["Si", 0.0634, 0.7978, 0.776], ["Lu", 0.0102, 0.6483, 0.6628], ["Lu", 0.2668, 0.8374, 0.724], ["O", 0.3808, 0.5112, 0.8381], ["O", 0.2057, 0.5777, 0.8102], ["Lu", 0.1363, 0.5597, 0.7655], ["O", 0.8614, 0.3095, 0.7858], ["N", 0.9764, 0.3764, 0.6793], ["Lu", 0.9172, 0.6071, 0.9338], ["N", 0.842, 0.4295, 0.9026], ["O", 0.5048, 0.5238, 0.6275], ["O", 0.562, 0.1534, 0.7829], ["O", 0.5423, 0.6805, 0.7559], ["O", 0.2955, 0.2592, 0.7258], ["Lu", 0.917, 0.0381, 0.9476], ["Si", 0.4901, 0.7794, 0.7711], ["Lu", 0.3571, 0.5505, 0.8862], ["O", 0.6712, 0.1202, 0.8375], ["O", 0.8252, 0.6671, 0.6339], ["N", 0.1308, 0.7314, 0.9134], ["Lu", 0.5754, 0.948, 0.9385]]}, "structure_after_r2scan": {"lattice_angstrom": [[9.567, 5.524, 0.0], [-9.567, 5.524, 0.0], [0.0, 0.0, 47.296]], "sites_fractional": [["Ga", 0.0015, 0.5049, 0.5947], ["Ga", 0.1652, 0.8339, 0.5927], ["Ga", 0.002, 0.0027, 0.5937], ["Ga", 0.1568, 0.3369, 0.5954], ["Ga", 0.3371, 0.6692, 0.5989], ["Ga", 0.334, 0.1703, 0.587], ["Ga", 0.4981, 0.5045, 0.5896], ["Ga", 0.6699, 0.8386, 0.5909], ["Ga", 0.5038, 0.0036, 0.5903], ["Ga", 0.6687, 0.3365, 0.5919], ["Ga", 0.8325, 0.6696, 0.5951], ["Ga", 0.8307, 0.1739, 0.5949], ["N", 0.1741, 0.6723, 0.581], ["N", 0.3329, 0.0023, 0.5794], ["N", 0.1672, 0.1724, 0.5806], ["N", 0.3268, 0.5008, 0.5807], ["N", 0.499, 0.8338, 0.5796], ["N", 0.5006, 0.3367, 0.579], ["N", 0.6695, 0.6704, 0.5783], ["N", 0.8381, 0.0083, 0.5807], ["N", 0.6667, 0.1711, 0.5779], ["N", 0.8328, 0.5048, 0.58], ["N", 0.9991, 0.8349, 0.5798], ["N", 0.9954, 0.3355, 0.5788], ["Ga", 0.1684, 0.6665, 0.5395], ["Ga", 0.3329, 0.9986, 0.5375], ["Ga", 0.1648, 0.1681, 0.5383], ["Ga", 0.3304, 0.5005, 0.5392], ["Ga", 0.4986, 0.8315, 0.5385], ["Ga", 0.5018, 0.3349, 0.5372], ["Ga", 0.6688, 0.6678, 0.5378], ["Ga", 0.8342, 0.0022, 0.5389], ["Ga", 0.6681, 0.1677, 0.5376], ["Ga", 0.8345, 0.5015, 0.5389], ["Ga", 0.999, 0.8326, 0.5387], ["Ga", 0.9988, 0.3336, 0.5387], ["N", 0.0, 0.5, 0.5248], ["N", 0.1667, 0.8333, 0.5248], ["N", 0.0, 0.0, 0.5248], ["N", 0.1667, 0.3333, 0.5248], ["N", 0.3333, 0.6667, 0.5248], ["N", 0.3333, 0.1667, 0.5248], ["N", 0.5, 0.5, 0.5248], ["N", 0.6667, 0.8333, 0.5248], ["N", 0.5, 0.0, 0.5248], ["N", 0.6667, 0.3333, 0.5248], ["N", 0.8333, 0.6667, 0.5248], ["N", 0.8333, 0.1667, 0.5248], ["Ga", 0.0, 0.5, 0.4834], ["Ga", 0.1667, 0.8333, 0.4834], ["Ga", 0.0, 0.0, 0.4834], ["Ga", 0.1667, 0.3333, 0.4834], ["Ga", 0.3333, 0.6667, 0.4834], ["Ga", 0.3333, 0.1667, 0.4834], ["Ga", 0.5, 0.5, 0.4834], ["Ga", 0.6667, 0.8333, 0.4834], ["Ga", 0.5, 0.0, 0.4834], ["Ga", 0.6667, 0.3333, 0.4834], ["Ga", 0.8333, 0.6667, 0.4834], ["Ga", 0.8333, 0.1667, 0.4834], ["N", 0.1667, 0.6667, 0.4699], ["N", 0.3333, 1.0, 0.4699], ["N", 0.1667, 0.1667, 0.4699], ["N", 0.3333, 0.5, 0.4699], ["N", 0.5, 0.8333, 0.4699], ["N", 0.5, 0.3333, 0.4699], ["N", 0.6667, 0.6667, 0.4699], ["N", 0.8333, 1.0, 0.4699], ["N", 0.6667, 0.1667, 0.4699], ["N", 0.8333, 0.5, 0.4699], ["N", 0.0, 0.8333, 0.4699], ["N", 1.0, 0.3333, 0.4699], ["Ga", 0.1667, 0.6667, 0.4285], ["Ga", 0.3333, 1.0, 0.4285], ["Ga", 0.1667, 0.1667, 0.4285], ["Ga", 0.3333, 0.5, 0.4285], ["Ga", 0.5, 0.8333, 0.4285], ["Ga", 0.5, 0.3333, 0.4285], ["Ga", 0.6667, 0.6667, 0.4285], ["Ga", 0.8333, 1.0, 0.4285], ["Ga", 0.6667, 0.1667, 0.4285], ["Ga", 0.8333, 0.5, 0.4285], ["Ga", 0.0, 0.8333, 0.4285], ["Ga", 1.0, 0.3333, 0.4285], ["N", 0.0, 0.5, 0.415], ["N", 0.1667, 0.8333, 0.415], ["N", 0.0, 0.0, 0.415], ["N", 0.1667, 0.3333, 0.415], ["N", 0.3333, 0.6667, 0.415], ["N", 0.3333, 0.1667, 0.415], ["N", 0.5, 0.5, 0.415], ["N", 0.6667, 0.8333, 0.415], ["N", 0.5, 0.0, 0.415], ["N", 0.6667, 0.3333, 0.415], ["N", 0.8333, 0.6667, 0.415], ["N", 0.8333, 0.1667, 0.415], ["Ga", 0.0, 0.5, 0.3736], ["Ga", 0.1667, 0.8333, 0.3736], ["Ga", 0.0, 0.0, 0.3736], ["Ga", 0.1667, 0.3333, 0.3736], ["Ga", 0.3333, 0.6667, 0.3736], ["Ga", 0.3333, 0.1667, 0.3736], ["Ga", 0.5, 0.5, 0.3736], ["Ga", 0.6667, 0.8333, 0.3736], ["Ga", 0.5, 0.0, 0.3736], ["Ga", 0.6667, 0.3333, 0.3736], ["Ga", 0.8333, 0.6667, 0.3736], ["Ga", 0.8333, 0.1667, 0.3736], ["N", 0.1667, 0.6667, 0.36], ["N", 0.3333, 1.0, 0.36], ["N", 0.1667, 0.1667, 0.36], ["N", 0.3333, 0.5, 0.36], ["N", 0.5, 0.8333, 0.36], ["N", 0.5, 0.3333, 0.36], ["N", 0.6667, 0.6667, 0.36], ["N", 0.8333, 1.0, 0.36], ["N", 0.6667, 0.1667, 0.36], ["N", 0.8333, 0.5, 0.36], ["N", 0.0, 0.8333, 0.36], ["N", 1.0, 0.3333, 0.36], ["H", 0.3333, 1.0, 0.3385], ["H", 0.1667, 0.1667, 0.3385], ["H", 0.3333, 0.5, 0.3385], ["H", 0.5, 0.8333, 0.3385], ["H", 0.6667, 0.6667, 0.3385], ["H", 0.6667, 0.1667, 0.3385], ["H", 0.8333, 0.5, 0.3385], ["H", 0.0, 0.8333, 0.3385], ["H", 1.0, 0.3333, 0.3385], ["Ga", 0.0031, 0.4965, 0.0002], ["Ga", 0.153, 0.8401, 0.999], ["Ga", 0.0168, 0.9885, 0.0013], ["Ga", 0.1525, 0.3138, 0.9966], ["Ga", 0.3368, 0.6716, 0.0059], ["Ga", 0.337, 0.1715, 0.9966], ["Ga", 0.4922, 0.5007, 0.9996], ["Ga", 0.679, 0.835, 0.9969], ["Ga", 0.4768, 0.9799, 0.9982], ["Ga", 0.6601, 0.3277, 0.0048], ["Ga", 0.8224, 0.6539, 0.0003], ["Ga", 0.828, 0.1606, 0.9984], ["N", 0.1657, 0.672, 0.0125], ["N", 0.3253, 0.9992, 0.0137], ["N", 0.1719, 0.1641, 0.0145], ["N", 0.3203, 0.4934, 0.0129], ["N", 0.5094, 0.8333, 0.0142], ["N", 0.4999, 0.3382, 0.0138], ["N", 0.6613, 0.6635, 0.0134], ["N", 0.8446, 0.0012, 0.0122], ["N", 0.6546, 0.1548, 0.0115], ["N", 0.833, 0.491, 0.0137], ["N", 0.985, 0.8134, 0.0168], ["N", 0.994, 0.3271, 0.0131], ["Ga", 0.1654, 0.6683, 0.0549], ["Ga", 0.3321, 0.0008, 0.0544], ["Ga", 0.168, 0.1669, 0.0546], ["Ga", 0.3309, 0.4971, 0.0546], ["Ga", 0.5036, 0.8351, 0.0552], ["Ga", 0.498, 0.3335, 0.0551], ["Ga", 0.6661, 0.6671, 0.0544], ["Ga", 0.8355, 1.0, 0.0538], ["Ga", 0.6652, 0.1637, 0.0544], ["Ga", 0.8343, 0.5003, 0.0552], ["Ga", 0.9984, 0.8313, 0.0563], ["Ga", 0.9998, 0.3319, 0.0541], ["N", 0.0, 0.5, 0.0684], ["N", 0.1667, 0.8333, 0.0684], ["N", 0.0, 0.0, 0.0684], ["N", 0.1667, 0.3333, 0.0684], ["N", 0.3333, 0.6667, 0.0684], ["N", 0.3333, 0.1667, 0.0684], ["N", 0.5, 0.5, 0.0684], ["N", 0.6667, 0.8333, 0.0684], ["N", 0.5, 0.0, 0.0684], ["N", 0.6667, 0.3333, 0.0684], ["N", 0.8333, 0.6667, 0.0684], ["N", 0.8333, 0.1667, 0.0684], ["Ga", 0.0, 0.5, 0.1098], ["Ga", 0.1667, 0.8333, 0.1098], ["Ga", 0.0, 0.0, 0.1098], ["Ga", 0.1667, 0.3333, 0.1098], ["Ga", 0.3333, 0.6667, 0.1098], ["Ga", 0.3333, 0.1667, 0.1098], ["Ga", 0.5, 0.5, 0.1098], ["Ga", 0.6667, 0.8333, 0.1098], ["Ga", 0.5, 0.0, 0.1098], ["Ga", 0.6667, 0.3333, 0.1098], ["Ga", 0.8333, 0.6667, 0.1098], ["Ga", 0.8333, 0.1667, 0.1098], ["N", 0.1667, 0.6667, 0.1234], ["N", 0.3333, 1.0, 0.1234], ["N", 0.1667, 0.1667, 0.1234], ["N", 0.3333, 0.5, 0.1234], ["N", 0.5, 0.8333, 0.1234], ["N", 0.5, 0.3333, 0.1234], ["N", 0.6667, 0.6667, 0.1234], ["N", 0.8333, 1.0, 0.1234], ["N", 0.6667, 0.1667, 0.1234], ["N", 0.8333, 0.5, 0.1234], ["N", 0.0, 0.8333, 0.1234], ["N", 1.0, 0.3333, 0.1234], ["Ga", 0.1667, 0.6667, 0.1647], ["Ga", 0.3333, 1.0, 0.1647], ["Ga", 0.1667, 0.1667, 0.1647], ["Ga", 0.3333, 0.5, 0.1647], ["Ga", 0.5, 0.8333, 0.1647], ["Ga", 0.5, 0.3333, 0.1647], ["Ga", 0.6667, 0.6667, 0.1647], ["Ga", 0.8333, 1.0, 0.1647], ["Ga", 0.6667, 0.1667, 0.1647], ["Ga", 0.8333, 0.5, 0.1647], ["Ga", 0.0, 0.8333, 0.1647], ["Ga", 1.0, 0.3333, 0.1647], ["N", 0.0, 0.5, 0.1783], ["N", 0.1667, 0.8333, 0.1783], ["N", 0.0, 0.0, 0.1783], ["N", 0.1667, 0.3333, 0.1783], ["N", 0.3333, 0.6667, 0.1783], ["N", 0.3333, 0.1667, 0.1783], ["N", 0.5, 0.5, 0.1783], ["N", 0.6667, 0.8333, 0.1783], ["N", 0.5, 0.0, 0.1783], ["N", 0.6667, 0.3333, 0.1783], ["N", 0.8333, 0.6667, 0.1783], ["N", 0.8333, 0.1667, 0.1783], ["Ga", 0.0, 0.5, 0.2197], ["Ga", 0.1667, 0.8333, 0.2197], ["Ga", 0.0, 0.0, 0.2197], ["Ga", 0.1667, 0.3333, 0.2197], ["Ga", 0.3333, 0.6667, 0.2197], ["Ga", 0.3333, 0.1667, 0.2197], ["Ga", 0.5, 0.5, 0.2197], ["Ga", 0.6667, 0.8333, 0.2197], ["Ga", 0.5, 0.0, 0.2197], ["Ga", 0.6667, 0.3333, 0.2197], ["Ga", 0.8333, 0.6667, 0.2197], ["Ga", 0.8333, 0.1667, 0.2197], ["N", 0.1667, 0.6667, 0.2332], ["N", 0.3333, 1.0, 0.2332], ["N", 0.1667, 0.1667, 0.2332], ["N", 0.3333, 0.5, 0.2332], ["N", 0.5, 0.8333, 0.2332], ["N", 0.5, 0.3333, 0.2332], ["N", 0.6667, 0.6667, 0.2332], ["N", 0.8333, 1.0, 0.2332], ["N", 0.6667, 0.1667, 0.2332], ["N", 0.8333, 0.5, 0.2332], ["N", 0.0, 0.8333, 0.2332], ["N", 1.0, 0.3333, 0.2332], ["H", 0.3333, 1.0, 0.2548], ["H", 0.1667, 0.1667, 0.2548], ["H", 0.3333, 0.5, 0.2548], ["H", 0.5, 0.8333, 0.2548], ["H", 0.6667, 0.6667, 0.2548], ["H", 0.6667, 0.1667, 0.2548], ["H", 0.8333, 0.5, 0.2548], ["H", 0.0, 0.8333, 0.2548], ["H", 1.0, 0.3333, 0.2548], ["Lu", 0.6361, 0.0964, 0.7338], ["Lu", 0.1255, 0.3549, 0.8126], ["O", 0.4505, 0.7522, 0.9161], ["N", 0.0296, 0.6304, 0.7877], ["O", 0.8322, 0.5536, 0.6866], ["N", 0.3967, 0.8861, 0.9628], ["O", 0.3785, 0.5481, 0.7121], ["N", 0.2268, 0.7291, 0.6863], ["O", 0.0323, 0.5103, 0.9611], ["O", 0.9403, 0.8174, 0.7895], ["N", 0.0941, 0.0086, 0.8592], ["Lu", 0.2594, 0.6631, 0.9398], ["O", 0.3396, 0.1808, 0.8187], ["Lu", 0.8106, 0.4096, 0.772], ["N", 0.6129, 0.6649, 0.6729], ["N", 0.1172, 0.2581, 0.9584], ["Lu", 0.3254, 0.1404, 0.7651], ["O", 0.5269, 0.0307, 0.6287], ["O", 0.5242, 0.9016, 0.7027], ["O", 0.837, 0.6908, 0.9066], ["O", 0.5207, 0.5097, 0.9039], ["N", 0.3397, 0.6912, 0.8578], ["Lu", 0.5399, 0.1472, 0.8214], ["O", 0.58, 0.3924, 0.7], ["O", 0.3815, 0.968, 0.8443], ["Lu", 0.1229, 0.2546, 0.7416], ["O", 0.2354, 0.4116, 0.7716], ["Lu", 0.3257, 0.3315, 0.9369], ["Lu", 0.5747, 0.7489, 0.7111], ["O", 0.9305, 0.127, 0.9086], ["Si", 0.6496, 0.1777, 0.6443], ["Lu", 0.4146, 0.8777, 0.6639], ["Lu", 0.4908, 0.4647, 0.74], ["O", 0.5073, 0.7486, 0.8071], ["O", 0.8023, 0.8556, 0.7086], ["Lu", 0.3907, 0.874, 0.8851], ["O", 0.1203, 0.1164, 0.7716], ["O", 0.2622, 0.2771, 0.8893], ["Lu", 0.2149, 0.7689, 0.8252], ["Lu", 0.7109, 0.2206, 0.8784], ["N", 0.7861, 0.3361, 0.7232], ["N", 0.0774, 0.9318, 0.9657], ["O", 0.6851, 0.596, 0.8438], ["O", 0.3773, 0.7584, 0.7593], ["O", 0.5846, 0.0405, 0.9013], ["O", 0.1694, 0.8506, 0.6321], ["Lu", 0.6833, 0.5019, 0.8811], ["O", 0.9858, 0.1382, 0.8226], ["O", 0.7205, 0.4305, 0.8084], ["O", 0.8967, 0.1768, 0.7276], ["O", 0.1055, 0.3827, 0.8576], ["Lu", 0.8649, 0.7746, 0.7418], ["N", 0.4208, 0.0655, 0.7316], ["Lu", 0.8321, 0.8429, 0.6642], ["O", 0.0248, 0.9936, 0.6325], ["Lu", 0.3264, 0.1408, 0.8671], ["Lu", 0.0485, 0.8287, 0.885], ["O", 0.2814, 0.0891, 0.6597], ["N", 0.8112, 0.2026, 0.6344], ["Si", 0.9307, 0.3261, 0.713], ["Lu", 0.4106, 0.1804, 0.6965], ["O", 0.6715, 0.8195, 0.6295], ["O", 0.4767, 0.3496, 0.7755], ["O", 0.1892, 0.4784, 0.9133], ["Lu", 0.2748, 0.985, 0.9436], ["O", 0.4668, 0.5165, 0.9615], ["Si", 0.9748, 0.3429, 0.6454], ["N", 0.0832, 0.8155, 0.7403], ["O", 0.1036, 0.3182, 0.6326], ["N", 0.0065, 0.5025, 0.6333], ["N", 0.568, 0.2865, 0.86], ["N", 0.7389, 0.5482, 0.7424], ["O", 0.2798, 0.989, 0.8989], ["O", 0.0792, 0.4424, 0.7289], ["O", 0.5848, 0.1482, 0.6758], ["O", 0.6353, 0.3128, 0.6313], ["Lu", 0.6546, 0.654, 0.9379], ["O", 0.033, 0.8624, 0.675], ["Lu", 0.9826, 0.3222, 0.9337], ["Si", 0.3798, 0.6378, 0.8279], ["O", 0.2113, 0.9162, 0.7924], ["Lu", 0.0708, 0.54, 0.8786], ["Lu", 0.8682, 0.6381, 0.8205], ["O", 0.78, 0.5957, 0.9632], ["Lu", 0.8027, 0.1218, 0.7987], ["N", 0.3877, 0.6837, 0.6394], ["Lu", 0.5197, 0.4106, 0.8192], ["Lu", 0.6577, 0.4984, 0.6575], ["Lu", 0.0474, 0.1704, 0.8713], ["Lu", 0.2281, 0.5341, 0.6831], ["O", 0.8123, 0.1482, 0.9592], ["N", 0.3801, 0.1954, 0.9579], ["N", 0.0329, 0.6859, 0.8519], ["Lu", 0.0944, 0.0227, 0.8133], ["O", 0.6521, 0.9455, 0.7682], ["Si", 0.1349, 0.9607, 0.6501], ["N", 0.7181, 0.8553, 0.9573], ["Si", 0.5355, 0.6723, 0.6431], ["Si", 0.7435, 0.4596, 0.7141], ["Si", 0.0726, 0.7898, 0.7751], ["Lu", 0.0262, 0.6602, 0.6637], ["Lu", 0.2863, 0.8438, 0.7269], ["O", 0.3827, 0.4924, 0.8335], ["O", 0.2373, 0.592, 0.8092], ["Lu", 0.1714, 0.5622, 0.7654], ["O", 0.956, 0.3352, 0.7877], ["N", 0.9991, 0.3618, 0.6803], ["Lu", 0.9273, 0.5921, 0.9331], ["N", 0.8673, 0.4155, 0.9024], ["O", 0.5135, 0.5238, 0.628], ["O", 0.6576, 0.1821, 0.7789], ["O", 0.5772, 0.6873, 0.7564], ["O", 0.3078, 0.2524, 0.7263], ["Lu", 0.9388, 0.0317, 0.9468], ["Si", 0.5277, 0.7854, 0.7731], ["Lu", 0.3457, 0.5096, 0.8823], ["O", 0.7161, 0.1396, 0.837], ["O", 0.8329, 0.6688, 0.6346], ["N", 0.1414, 0.717, 0.913], ["Lu", 0.5929, 0.9427, 0.939]]}, "definitions": "The barrier for holes is the channel's valence edge less the insulator's, and that for electrons is the insulator's conduction edge less the channel's. By our own rule, the glass's valence edge passes over one filled level for every 20 anions, which in oxides usually puts it 0.2 to 0.7 eV under the highest, and with nitrogen can put it further. Its conduction edge passes over up to as many empty levels that are spread over fewer than ten atoms.", "run_times": ["r²SCAN and HSE06 on the channel's crystal (4 atoms): 11 s on 16 vCPUs (Intel Xeon).", "melt, quench and vibrations of the glass with PET-MAD, 6 runs (105 atoms): 986 to 1,504 s each on 4 vCPUs (Intel Xeon).", "r²SCAN relaxation of the glass in the DFT code, 6 runs (105 atoms): 162 to 919 s each on 16 vCPUs (AMD EPYC, Intel Xeon).", "levels of the glass in the DFT code, once with HSE06 and twice with dielectric-dependent PBE0, 6 runs (105 atoms): 546 to 1,003 s each on 16 vCPUs (AMD EPYC, Intel Xeon).", "melt and quench of the insulator on the channel with PET-MAD, 10 runs (288 atoms): 744 to 1,482 s each on 16 vCPUs (AMD EPYC, Intel Xeon).", "r²SCAN relaxation of the stack in the DFT code, 10 runs (378 atoms): 532 to 1,334 s each on 16 vCPUs (AMD EPYC, Intel Xeon)."]}